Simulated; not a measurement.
{"formula": "BaMoOF4", "space_group": "Pbcm", "property": "surface energy and band edges", "of": {"face": "(0 1 0)", "termination": "3 F, with Ba at 0.16 Å beneath it as cut"}, "method": {"name": "r²SCAN+U (U = 2.7 eV on Mo) on a slab, with HSE06 for the band edges that are marked so", "program": "dft", "known_error": "Magnets with a gap are untested, and on ten faces of other crystals ionisation energies were on average 0.8 eV too low in r²SCAN and 0.4 eV off in HSE06, and up to 1.7 and 1.1 too low. No slab in those tests had a U."}, "notes": ["The slab was started in the crystal's magnetic order, and no other was tried at the face.", "The moments are sizes, for each element's outermost atoms, however deep those lie. Each is within a sphere whose radius is about 0.4 of its atom's shortest bond, so a change in that bond at the face changes the value by that alone.", "The cut breaks 20.2 Ba–F (2.79 to 3.05 Å) bonds per nm², for the two new faces together.", "In the slab's middle, the orbitals that have a U started from the crystal's own filling. Near its faces they went on from a thinner slab's, which had started from that too. The free atoms were slightly shaken. The outer ions' other fillings weren't searched, and one may lie lower.", "The slab is bare and stoichiometric. A learned potential (PET-OMat) chose its cut and starting positions, from which r²SCAN+U relaxed it, with its middle held. A reconstruction may have been missed.", "The remaining notes are on the crystal's structure and ground state.", "The gap in r²SCAN+U may be too narrow, but a U on Mo or W can also open a gap in a crystal that is really a metal.", "r²SCAN+U can choose the wrong magnetic order, or give one to a crystal that really has none."], "caution": "Some of these results are doubtful; see the notes after them.", "structure": {"cell": {"a": 5.198, "b": 14.048, "c": 5.72}, "sites": [["Ba", "4d", 0.2401, 0.0917, 0.25], ["Mo", "4d", 0.1889, 0.8246, 0.25], ["O", "4c", 0.9493, 0.25, 0], ["F", "4d", 0.1135, 0.4181, 0.25], ["F", "4d", 0.4817, 0.2509, 0.25], ["F", "8e", 0.3329, 0.5796, 0.5173]], "relaxed_in": "r²SCAN+U (U = 2.7 eV on Mo)", "starting_structure": "a guess, made by putting other elements into another crystal's structure, and relaxing or resizing it with learned potentials", "slab": {"atoms": 56, "thickness_A": 28.1, "surface_cell": {"a": 5.2, "b": 5.72, "gamma": 90.0}}}, "values": {"surface_energy_J_per_m2": 0.36, "ionisation_energy_eV": 4.78, "electron_affinity_eV": 3.55, "ionisation_energy_hse06_eV": 4.75, "electron_affinity_hse06_eV": 3.2, "gap_at_face_eV": 1.23, "tensile_surface_stress_averaged_over_directions_N_per_m": 0.9, "outer_atoms_move_out_from_slab_middle_A": {"F": -0.04}, "moment_within_spheres_of_topmost_atoms_μB": {"Mo": 1.13}, "their_moment_within_spheres_in_the_crystal_μB": {"Mo": 1.1}}, "ground_state": {"method": "r²SCAN+U", "program": "dft", "energy_above_hull_meV_per_atom": 0, "magnetic_order": "ferromagnetic", "kind_of_order_is_decided_in_this_method": false}, "notes_on_the_results": {"notes": ["Those differ slightly, which adds to the error of any difference between the runs, and can by itself fail a check.", "In HSE06 the crystal and the slab may have their open shells in different states, so its band edges are less sure.", "The remaining notes are on the crystal's structure and ground state.", "The magnetic order is undecided, since the lowest states are too close to rank with confidence."]}, "run_times": {"this_property": ["The learned potential PET-OMat, first guess at the structure, which DFT may not use (28 atoms): 8 s on 4 vCPUs (AMD EPYC).", "The learned potential PET-OMat, screening and relaxations of candidate slabs, 4 runs: from 91 s (at most 96 atoms, 1 face) to 8.6 min (at most 200 atoms, 5 faces) on 16 vCPUs (AMD EPYC), summing to 21 min.", "r²SCAN+U relaxation in a fixed cell, 12 runs (spin-polarised): from 40 s (28 atoms, 40 k-points, 6 steps) to 8.8 min (140 atoms, 8 k-points, cell with vacuum, 7 steps) on 16 vCPUs, summing to 43 min.", "r²SCAN+U single point (28 atoms, 32 k-points, spin-polarised): 72 s on 4 vCPUs (Intel Xeon).", "r²SCAN+U single point, 16 runs (spin-polarised): from 14 s (28 atoms, 70 k-points) to 5.4 min (84 atoms, 8 k-points, cell with vacuum) on 16 vCPUs, summing to 29 min.", "r²SCAN+U single point with band energies, 4 runs (spin-polarised, cell with vacuum): from 5.6 min (56 atoms, 16 k-points, bands at 38 k-points) to 38 min (140 atoms, 10 k-points, bands at 22 k-points) on 16 vCPUs (Intel Xeon), summing to 62 min.", "r²SCAN+U single point with band energies (28 atoms, 18 k-points, bands at 1 k-point, spin-polarised): 37 s on 4 vCPUs (Intel Xeon).", "HSE06 single point, 2 runs (28 atoms, 18 k-points, spin-polarised): 36 to 54 s each on 16 vCPUs.", "PBEsol+U single point, 2 runs (28 atoms, 9 k-points, spin-polarised): 13 to 15 s each on 4 vCPUs (AMD EPYC).", "PBEsol+U search for the lowest filling of the orbitals (28 atoms, 9 k-points, spin-polarised, light settings): 3.5 min on 4 vCPUs (AMD EPYC).", "HSE06 single point, 3 runs (spin-polarised, cell with vacuum): from 10 min (28 atoms, 9 k-points) to 41 min (56 atoms, 3 k-points) on 16 vCPUs, summing to 84 min.", "HSE06 single point, unfinished (84 atoms, 6 k-points, spin-polarised, cell with vacuum): 5.0 h on 32 vCPUs (Intel Xeon).", "Together these used 224 vCPU-hours.", "These runs were for 4 cuts of its faces together."]}}